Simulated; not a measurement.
{"film": "amorphous In–Ga–Zn oxide (In:Ga:Zn = 4:1:1)", "defect": "an oxygen vacancy", "method": "Plane-wave PAW DFT in VASP 6.6.1, with the potentials In_d, Ga_d_GW, Zn, O and H, at 450 eV, in a periodic amorphous cell of about 72 metal atoms, made self-consistent at the one k-point (¼, ¼, ¼). Each run begins with a rough one in PBEsol, which in a charged cell gives a BRMIX warning, as it starts from neutral atoms. Every run is a single point at a structure that r²SCAN relaxed in our DFT code, in a cell that a learned potential had quenched. A defect's structure is a minimum from a search about one site. It needn't be the lowest there, nor its charge the stable one. The cell has one defect for about 100 O, and a uniform background cancels any charge. Its O are matched to the perfect film's by the least movement, which also names any vacant site, and a distance from the defect is from the nearest of that site and its H. The O K edge is the absorption of X-rays by one O's 1s electron, in the dipole approximation, as the mean of three polarisations. The cell is made self-consistent, without spin, with a whole 1s electron or half of one taken from that O and from the cell, in the meta-GGA r²SCAN or LAK. With that density held, the empty levels are found at four special k-points. A line's energy is its level, plus the cost in total energy of the whole hole in the same functional, plus one constant for each method, which puts crystalline ZnO's highest peak at 537.6 eV, the median of seven published spectra, which span 1.1 eV. Lines are Gaussians, 1 eV wide at half height, and there are no vibrations or excitations of a second electron. Everything is for 528 to 548 eV. The edge is where the cross-section first reaches 0.25 Mb, the mean energy is weighted by it, and a peak is a maximum that stands out by 3% of the highest. An initial-state shift is the depth of r²SCAN's 1s level with no hole, less the mean in the perfect cell. For that, the levels of the half of the atoms that lie furthest from the defect are aligned with the perfect cell's. The O is the hydroxyl's, or at a vacancy the one within 4 Å whose level the vacancy changes most, up or down. It's compared with the O at the same site of the perfect film. A film's spectrum would be the mean over all its O. The initial-state shifts aren't corrected for the charged defect's periodic images or background. In, Ga and Zn count as bonded to O within 2.65, 2.35 and 2.5 Å, and to H within 2.45, 2.2 and 2.25, and H to O within 1.3.", "film's_making": "The film is modelled by 7 cubic, periodic and stoichiometric cells of 174 atoms, with no surface and no hydrogen of their own. A learned potential cooled each from a melt, at 10 K/ps from 1,900 to 700 K, at no pressure. 1 more of this film's cells was dropped for beginning to crystallise. r²SCAN relaxed the cells to zero pressure, though a cube keeps a shear stress of about 1 GPa, and aged them: it put a vacancy (neutral, and +2) or a proton at each O, or a hydride beside each metal atom, relaxed, undid that and relaxed again, and kept any form that was over 0.04 eV lower with no O–O or metal–metal bond. A wider search can still find lower ones. A sputtered or ALD film isn't made so, and its structure may differ.", "known_errors": "At three sites in r²SCAN with a whole hole, a 3×3×3 mesh in place of the four k-points changed the cross-section by 1% on average, and moved the edge and peaks by at most 0.1 eV, though a faint peak can come or go. No larger cell was tried, and no second code has repeated a spectrum.", "lab_check": "Six measured peaks of crystalline β-Ga₂O₃, In₂O₃ and Mg(OH)₂ were compared with our nearest ones. On the scale that we had fixed beforehand, from the highest peaks of ZnO and MgO, r²SCAN's with a whole hole were 1.0 eV off on average, or 30% of the peaks' spacing, which misses our bar of 15%. That matched different peaks of MgO, so after seeing the spectra we set the scale here on ZnO alone. On it the miss is 0.5 eV (15%) with a whole hole in either functional, which is no fresh test. Half a hole does as well on the oxides, but gives no separate first peak in the hydroxide. The heights weren't checked, and we found no measured spectrum of a film like these or of a defect.", "series": "O K edges: oxygen vacancies in amorphous In–Ga–Zn oxide (In:Ga:Zn = 4:1:1)", "cell": {"name": "cell 7, site 130", "atoms_with_no_defect": "In48 Ga12 Zn12 O102", "side_Å": 13.24, "film's_density_g/cm³": 6.37}, "charge": "+2", "metals_about_the_vacant_site_in_the_perfect_film": "In4", "atoms_within_4_Å_of_the_defect_or_described_below,_by_their_numbers_in_this_cell,_xyz_in_Å": "the vacant site: 0.00 0.00 0.00; In 23: 0.78 1.69 -0.72; O 138: -0.70 -0.98 -1.93; O 88: -1.28 1.88 -0.57; O 105: 2.08 -1.19 0.48; In 40: 0.89 -2.19 -0.96; O 149: 1.32 1.64 1.44; In 24: 1.22 -0.55 2.22; In 26: -2.34 0.21 -1.25; O 84: -0.67 -2.65 0.58; O 148: -0.75 -0.53 2.73; O 104: 2.73 0.81 -1.11; O 113: -3.05 -0.62 0.49; O 161: 0.20 1.75 -2.90; In 22: 0.57 -0.27 -3.55; In 25: -2.32 -2.19 1.76; O 110: 1.95 -1.57 -2.65; Ga 48: 3.73 -0.35 0.12; O 126: -1.41 2.62 2.44; Ga 49: 0.42 2.93 2.54; In 11: -2.43 0.89 2.96; O 75: 1.80 3.41 -1.03", "about_this_form": ["A wider search in r²SCAN has since found a lower form at this site and charge.", "The perfect film here is a lower form of the cell, to which the search for this defect led.", "The film doesn't go back once this defect is undone, so its changes include a lasting rearrangement."], "O": "atom 75", "is": "the most changed O within 4 Å", "neighbours_(and_how_many_O_each_metal_has)": "In at 2.02 Å (5 O), In at 2.03 Å (6 O), Zn at 2.09 Å (5 O)", "from_the_defect_Å": 3.99, "in_the_perfect_film": "Zn at 1.97 Å (4 O), In at 2.10 Å (6 O), In at 2.11 Å (6 O), In at 2.39 Å (6 O)", "moved_from_there_Å": 0.82, "initial-state_shift_in_r²SCAN_eV": -0.75, "of_which_the_change_from_the_perfect_film_eV": -1.16, "absorption_in_the_perfect_film": {"cross-section_in_Mb_at_every_0.5_eV_from_528_eV": {"r²SCAN, whole hole": "0.00 0.00 0.00 0.00 0.00 0.02 0.06 0.25 0.68 1.01 1.02 0.96 0.83 0.69 0.56 0.46 0.40 0.37 0.42 0.49 0.54 0.58 0.62 0.67 0.69 0.68 0.66 0.64 0.58 0.50 0.47 0.47 0.46 0.43 0.42 0.40 0.38 0.34 0.32 0.31 0.32", "r²SCAN, half a hole": "0.00 0.00 0.00 0.00 0.01 0.04 0.13 0.31 0.64 1.01 1.18 1.14 1.01 0.82 0.66 0.55 0.46 0.47 0.52 0.54 0.57 0.63 0.70 0.75 0.78 0.78 0.79 0.79 0.70 0.62 0.61 0.59 0.54 0.51 0.50 0.49 0.44 0.39 0.37 0.35 0.38", "LAK, whole hole": "0.00 0.00 0.00 0.00 0.00 0.02 0.09 0.33 0.77 0.97 0.93 0.90 0.79 0.67 0.54 0.44 0.38 0.36 0.40 0.47 0.52 0.56 0.58 0.63 0.66 0.65 0.62 0.60 0.57 0.51 0.47 0.47 0.46 0.44 0.42 0.39 0.36 0.32 0.31 0.31 0.31"}, "peaks_in_eV_(and_Mb)": {"r²SCAN, whole hole": "532.7 (1.04), 539.9 (0.69)", "r²SCAN, half a hole": "533.1 (1.19), 541.2 (0.80)", "LAK, whole hole": "532.5 (0.97), 540.0 (0.66)"}, "edge_eV": {"r²SCAN, whole hole": 531.49, "r²SCAN, half a hole": 531.37, "LAK, whole hole": 531.38}, "mean_energy_eV": {"r²SCAN, whole hole": 538.64, "r²SCAN, half a hole": 538.71, "LAK, whole hole": 538.61}}, "absorption_with_the_defect": {"cross-section_in_Mb_at_every_0.5_eV_from_528_eV": {"r²SCAN, whole hole": "0.00 0.00 0.00 0.01 0.05 0.12 0.21 0.34 0.50 0.58 0.69 0.74 0.77 0.77 0.70 0.62 0.64 0.72 0.72 0.66 0.64 0.67 0.69 0.67 0.59 0.50 0.46 0.46 0.45 0.39 0.34 0.32 0.35 0.39 0.41 0.38 0.35 0.34 0.34 0.34 0.34", "r²SCAN, half a hole": "0.00 0.00 0.01 0.04 0.10 0.16 0.23 0.34 0.47 0.64 0.72 0.72 0.78 0.86 0.79 0.71 0.77 0.82 0.79 0.76 0.79 0.84 0.85 0.83 0.74 0.64 0.63 0.63 0.55 0.45 0.40 0.40 0.43 0.47 0.46 0.44 0.41 0.39 0.40 0.39 0.37", "LAK, whole hole": "0.00 0.00 0.00 0.02 0.06 0.13 0.21 0.34 0.47 0.56 0.73 0.79 0.77 0.71 0.63 0.59 0.63 0.70 0.69 0.64 0.62 0.63 0.65 0.64 0.57 0.49 0.45 0.45 0.45 0.39 0.33 0.31 0.34 0.38 0.41 0.38 0.35 0.34 0.34 0.34 0.33"}, "peaks_in_eV_(and_Mb)": {"r²SCAN, whole hole": "534.2 (0.78), 536.7 (0.74), 539.1 (0.69), 544.9 (0.41)", "r²SCAN, half a hole": "534.5 (0.86), 536.5 (0.82), 538.9 (0.85), 544.7 (0.47)", "LAK, whole hole": "533.4 (0.79), 536.7 (0.71), 539.2 (0.65), 544.9 (0.41)"}, "edge_eV": {"r²SCAN, whole hole": 531.19, "r²SCAN, half a hole": 531.08, "LAK, whole hole": 531.18}, "mean_energy_eV": {"r²SCAN, whole hole": 538.43, "r²SCAN, half a hole": 538.59, "LAK, whole hole": 538.42}}, "change_from_the_perfect_film_eV": {"edge": {"r²SCAN, whole hole": -0.3, "r²SCAN, half a hole": -0.29, "LAK, whole hole": -0.2}, "mean energy": {"r²SCAN, whole hole": -0.21, "r²SCAN, half a hole": -0.13, "LAK, whole hole": -0.19}}, "run_times": ["r²SCAN ground state, with core levels and field gradients, in VASP, 2 runs (173 to 174 atoms): 468 to 732 s each on 16 vCPUs (AMD EPYC).", "r²SCAN single point with a core hole, and its absorption at that density, in VASP, 2 runs (173 to 174 atoms): 2,582 to 2,661 s each on 16 vCPUs (Intel Xeon).", "r²SCAN single point with half a core hole, and its absorption at that density, in VASP, 2 runs (173 to 174 atoms): 1,471 to 3,314 s each on 16 vCPUs (AMD EPYC).", "LAK single point with a core hole, and its absorption at that density, in VASP, 2 runs (173 to 174 atoms): 1,713 to 2,593 s each on 16 vCPUs (Intel Xeon).", "LAK ground state, with core levels and field gradients, in VASP, 2 runs (173 to 174 atoms): 743 to 1,143 s each on 16 vCPUs (AMD EPYC)."]}